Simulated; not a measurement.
{"formula": "C14H13N3O4S2", "space_group": "P-1", "property": "orbital make-up of the electronic states", "method": {"name": "r²SCAN+rVV10, with Löwdin's projections of the states", "program": "our DFT code", "known_error": "In our tests on 61 crystals, our DFT code and VASP agreed within 0.05 eV on a centre and 1 point on a share nine times in ten, but another choice of orbitals often changes a share by 10 to 60% of itself, and typically moves a centre by 0.1 eV, or by 0.3 for an early metal's d and 0.7 for a metal's p."}, "notes": ["Our DFT code projects the states on free atoms' orbitals, made orthogonal by Löwdin's method, and our own script averages over energy, so counts and shares are approximate.", "A shell's centre is the mean energy of the middle 80% of its filled states, over all its element's atoms, and its marks are the means around their 10% and 90% points. Its count includes its share of the bonds, so a formally empty shell has one too.", "Energies are from the valence-band top, and states are counted down to −12 eV. A shell may have gaps between its marks, so its centre is a mean and needn't be a level. Weight in a distant band can pull a mark far out, and the centre too.", "The shares of the highest filled and the lowest empty state are means over any states that are degenerate with them. Those within 0.3 eV can differ, since a flatter band nearby can outweigh that state.", "The rest of the states lies in shells that aren't named, such as most elements' outer s, or in no orbital, as between the atoms.", "The remaining notes are on the crystal's structure and ground state.", "In a crystal of molecules, the gap in r²SCAN+rVV10 was typically 35 to 45% narrower than by G₀W₀ in our tests."], "caution": "Some of these results are doubtful; see the notes after them.", "values": {"filled_shells": {"C 2p": {"electrons_per_atom": 2.7, "centre_eV": -5.48, "lower_mark_eV": -9.7, "upper_mark_eV": -1.5}, "H 1s": {"electrons_per_atom": 0.6, "centre_eV": -6.15, "lower_mark_eV": -10.2, "upper_mark_eV": -3.5}, "O 2p": {"electrons_per_atom": 4.7, "centre_eV": -4.61, "lower_mark_eV": -8.4, "upper_mark_eV": -2.0}, "N 2p": {"electrons_per_atom": 3.5, "centre_eV": -5.14, "lower_mark_eV": -10.2, "upper_mark_eV": -1.3}, "S 3p": {"electrons_per_atom": 2.6, "centre_eV": -4.84, "lower_mark_eV": -9.4, "upper_mark_eV": -1.7}}, "shares_within_0.3_eV_of_the_valence_band_top_percent": {"C 2p": 67, "N 2p": 18, "O 2p": 5, "S 3p": 4, "H 1s": 3, "the rest": 2}, "shares_within_0.3_eV_of_the_conduction_band_bottom_percent": {"C 2p": 74, "O 2p": 13, "N 2p": 6, "S 3p": 3, "H 1s": 1, "the rest": 4}, "shares_of_the_highest_filled_state_percent": {"C 2p": 67, "N 2p": 19, "S 3p": 6, "O 2p": 3, "H 1s": 3, "the rest": 2}, "shares_of_the_lowest_empty_state_percent": {"C 2p": 74, "O 2p": 13, "N 2p": 6, "S 3p": 2, "H 1s": 1, "the rest": 4}}, "structure": {"cell": {"a": 6.738, "b": 7.971, "c": 13.423, "alpha": 86.7, "beta": 89.4, "gamma": 76.07}, "sites": [["C", "2i", 0.0482, 0.414, 0.2594], ["C", "2i", 0.0366, 0.423, 0.7953], ["C", "2i", 0.1423, 0.2706, 0.2089], ["C", "2i", 0.176, 0.6226, 0.6003], ["C", "2i", 0.1949, 0.1179, 0.7834], ["C", "2i", 0.2256, 0.1022, 0.26], ["C", "2i", 0.2559, 0.0868, 0.3638], ["C", "2i", 0.272, 0.9512, 0.2077], ["C", "2i", 0.3087, 0.853, 0.8876], ["C", "2i", 0.3193, 0.9278, 0.4156], ["C", "2i", 0.3267, 0.8388, 0.787], ["C", "2i", 0.3403, 0.7915, 0.2588], ["C", "2i", 0.3613, 0.7789, 0.3623], ["C", "2i", 0.365, 0.7134, 0.9677], ["H", "2i", 0.0868, 0.3952, 0.0858], ["H", "2i", 0.1124, 0.2935, 0.6659], ["H", "2i", 0.1916, 0.752, 0.6153], ["H", "2i", 0.1926, 0.6018, 0.5212], ["H", "2i", 0.2515, 0.9613, 0.1276], ["H", "2i", 0.2351, 0.7059, 0.0159], ["H", "2i", 0.2939, 0.5266, 0.6409], ["H", "2i", 0.3363, 0.9217, 0.496], ["H", "2i", 0.3754, 0.6747, 0.2176], ["H", "2i", 0.3915, 0.7187, 0.7523], ["H", "2i", 0.4112, 0.6534, 0.4014], ["H", "2i", 0.4154, 0.5895, 0.9333], ["H", "2i", 0.4906, 0.7308, 0.0139], ["O", "2i", 0.0356, 0.4103, 0.889], ["O", "2i", 0.1611, 0.2759, 0.1106], ["O", "2i", 0.1646, 0.2516, 0.5267], ["O", "2i", 0.3952, 0.3525, 0.4046], ["N", "2i", 0.0237, 0.4048, 0.3654], ["N", "2i", 0.1181, 0.283, 0.742], ["N", "2i", 0.2617, 0.9871, 0.7279], ["S", "2i", 0.2062, 0.0673, 0.9114], ["S", "2i", 0.2225, 0.2795, 0.4249]], "relaxed_in": "r²SCAN+rVV10", "starting_structure": "a measured one from the Crystallography Open Database"}, "ground_state": {"method": "r²SCAN+rVV10", "program": "our DFT code", "energy_above_hull_meV_per_atom": 244, "magnetic_order": "none"}, "notes_on_the_results": {"notes": ["What a shell has below the lowest energy that is counted, as in the 2s bands of N, O and F, is left out, so its count can be short. That limit may run through a band here, so the marks and centres of H 1s and N 2p may depend on it.", "The remaining notes are on the crystal's structure and ground state.", "Its volume ends 6% smaller than in the measured structure from which it began. The calculation leaves out thermal and zero-point expansion."]}, "run_times": {"this_property": ["Our DFT code, r²SCAN+rVV10 single point with density of states (72 atoms, 48 k-points, 315-point k-mesh for the density of states): 2.6 min on 16 vCPUs (AMD EPYC)."]}}